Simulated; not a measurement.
{"formula": "Na8CmO6", "space_group": "P-1", "property": "band gap", "method": {"name": "HSE06, without phonons or spin–orbit coupling, but for the values that name the coupling", "program": "dft", "known_error": "We have no test on such magnets, and in our tests on four magnetic dioxides of actinides HSE06 missed the measured gap by 0.3 eV on average."}, "notes": ["The least direct gap is taken within one spin.", "HSE06's band edges were sought on its k-mesh, at points where the ground state's bands lie at or near their edges, and where its own levels pointed to a narrower gap. So a place that symmetry doesn't fix is usually taken from those bands, and is only rough.", "That is with the moments along c, and is only an estimate, since a magnet's band edges may be other states in the two methods.", "Coordinates of k are in the reciprocal axes of the conventional cell.", "The remaining notes are on the crystal's structure and ground state.", "Nearly all the compounds of Cm from which the hull is built are copies of like elements' compounds, so a missing competing phase is likelier than usual.", "A partly filled 5f shell has several states in r²SCAN, and a calculation can end in one that is up to 0.1 eV per atom above the lowest, with another gap and another ranking of the magnetic orders. An order of the 5f electrons can distort a crystal far more here than it really does: in our tests it strained a cubic one by 3.5%.", "The ground state's moments on curium are the spins alone, without the orbital moments that spin–orbit coupling brings. The real moments on curium, and their order, may be quite different, or they may vanish.", "r²SCAN puts the filled 5f levels of curium too high and the empty ones too low, so the real gap may be much wider than r²SCAN's, as it was by 1.5 to 2 eV in our tests of three dioxides.", "r²SCAN can choose the wrong magnetic order, or give one to a crystal that really has none."], "structure": {"cell": {"a": 6.214, "b": 6.43, "c": 6.713, "alpha": 92.49, "beta": 115.31, "gamma": 117.87}, "sites": [["Na", "2i", 0.1538, 0.2448, 0.6543], ["Na", "2i", 0.2651, 0.5024, 0.3653], ["Na", "2i", 0.288, 0.6312, 0.974], ["Na", "2i", 0.4071, 0.903, 0.651], ["Cm", "1a", 0, 0, 0], ["O", "2i", 0.1126, 0.9002, 0.7647], ["O", "2i", 0.1521, 0.7732, 0.2313], ["O", "2i", 0.4606, 0.3669, 0.2212]], "relaxed_in": "r²SCAN", "starting_structure": "a guess, made by putting other elements into another crystal's structure, with its cell estimated from like compounds, by learned potentials and a fit to DFT's volumes"}, "values": {"band_gap_eV": 1.56, "gap_type": "indirect", "valence_top_at": "Γ", "conduction_bottom_at": "near k = (−0.32, 0.15, 0.38)", "least_direct_gap_eV": 1.6, "least_direct_gap_at": "near k = (−0.32, 0.13, 0.36)", "band_gap_with_spin_orbit_eV": 1.43}, "ground_state": {"method": "r²SCAN", "program": "dft", "energy_above_hull_meV_per_atom": 30, "band_gap_eV": 0.4, "band_gap_with_spin_orbit_eV": 0.27, "magnetic_order": "ferromagnetic"}, "notes_on_the_results": {"notes": ["Both edges belong to the majority spin.", "The gap with spin–orbit coupling is HSE06's, less the 0.13 eV that the coupling takes from the gap in r²SCAN on this structure.", "The coupling changes the ground state's gap by at most a third, and on average narrows its direct gaps by under a third of the least one, so the bands are taken not to be inverted by it.", "The remaining notes are on the crystal's structure and ground state.", "The crystal's relaxation began in space group R-3 with 15 atoms in the primitive cell, and didn't keep that symmetry."]}, "run_times": {"this_property": ["HSE06 single point with band energies, 2 runs (15 atoms, 48 k-points, bands at 7 k-points, spin-polarised): 2.4 to 3.3 min each on 16 vCPUs (AMD EPYC).", "PBEsol+U single point, 2 runs (15 atoms, 3×3×3 k-mesh, spin-polarised): 14 to 15 s each on 4 vCPUs (Intel Xeon).", "PBEsol+U search for the lowest filling of the orbitals (15 atoms, 3×3×3 k-mesh, spin-polarised, light settings): 5.8 min on 4 vCPUs (Intel Xeon).", "Together these used 1.9 vCPU-hours."]}}